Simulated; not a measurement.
{"film": "Ir", "face": "Ir(111)", "precursor": "Ir(MeCp)(cod)", "co_reactants": ["NH3", "H2"], "abbreviations": {"MeCpH": "1-methylcyclopentadiene, C6H8", "MeCp": "methylcyclopentadienyl, C6H7", "cod": "1,5-cyclooctadiene, C8H12"}, "about": "A calculated cycle of thermal atomic layer deposition (ALD), in growth on one face of the film itself, so it says nothing of nucleation on another material. Its values are calculated, and use a measurement only where they say so. The precursor and the process may never have been tried, and volatility wasn't calculated. * marks an adsorbed species, (g) a gas and (s) a solid. Formulas show which atoms are joined, and no multiple bonds.", "caveat": "In rev-vdW-DF2's tests of this slab with Cl, CO and an adatom, a finer k-mesh than the energies' moved an energy of adsorption by up to 0.02 eV (1.0%), a wider cell (where the site was the same) by 0.05 eV (2.3%), and more held layers by 0.06 eV (2.9%), where the percentages are of those energies' mean size.", "series": ["Thermal ALD on Ir(111) with NH3 and then H2, in which the metal's precursor changes", "Thermal ALD on Ir(111) from Ir(MeCp)(cod), in which the co-reactant changes", "Thermal ALD from Ir(MeCp)(cod) and NH3 and then H2, in which the film or its face changes"], "conditions": "Ir(MeCp)(cod) at 10 Pa for 2 s, then NH3 at 100 Pa for 10 s, then H2 at 100 Pa for 10 s, each followed by 5 s in vacuum.", "method": {"slab": "The slab was cut from the crystal at rev-vdW-DF2's lattice (a = 3.859 Å), and is 11.1 Å thick, with its lowest 67% of atoms held.", "dft": "Plane-wave PAW DFT in our DFT code. Each adsorbed fragment and each step was calculated alone on a slab about 11 to 14 Å wide. Learned potentials proposed poses and paths, and rev-vdW-DF2 gave the structures and the adsorbates' harmonic vibrations. r²SCAN+rVV10, optB88-vdW and RPBE are single points on those. optB88-vdW is close kin to rev-vdW-DF2, so their agreement shows little. RPBE has no dispersion, and can leave a molecule unbound on those structures, which acts as a false barrier to its landing, so its kinetics means little for bulky precursors.", "network": "The steps were listed by rule: the loss of each ligand, the scissions of small fragments, chosen transfers of H and of ligands, and the ways to volatile products. A step outside that list may be faster. A metal complex or silane that any of our cycles doses is taken only in the pose in which it lands, even where a step makes it on the face. Some have a form that is lower by 0.2 to about 2 eV, so such a step can be far too slow. A larger ligand breaks down only by the one or two routes that a rough search with the learned potential PET-MAD found easiest, and takes H in one order. That choice matters: for one Ru precursor, adding other cycles' carbon fragments cut the growth 7 to 600 times, and the precursor's own deposition thousands of times.", "rates": "Harmonic transition-state theory, on the adsorbates' own modes less a saddle's lowest, with those under 50 cm⁻¹ raised to that, and ideal gases with their full entropy. There's no tunnelling, and equivalent paths count once. Diffusion and a molecule's landing in its adsorbed state are assumed to have no barrier. An atom joins or leaves a solid, with no barrier, as a bare adatom. On a flat face a lone one usually lies well above the solid, so the last ligand may leave more easily at a real step or island. A metal atom can also do so with one of the face's O, as at a kink, and in a further run with one halogen. Either can give etching, which may or may not be real. Where DFT's layers of a compound film's own elements, or of Al or Zn, gather into islands, atoms also pass straight between those and the solids, which can speed etching as well as growth, though a step's values are a lone adatom's. Other atoms first have to leave theirs.", "simulation": "Our own mean-field rate equations, with 15 sites a nm² and nothing fitted to measurements, ran from the clean face for up to 100 cycles. Residues can go on building up for thousands, so even a growth that isn't marked as still changing may later fall, or stop. By-products never return, one with a metal, Si or B but no C or H leaves no faster than its vapour pressure in that functional allows (where it isn't also a reactant, and the calculated solids and 100 Pa of O2 can make it up; RPBE's is often many powers of ten above the others', and can give false etching), and the face keeps its structure. In a cycle, residues stay on top and block the face, and a solid that their chemical potentials favour is only noted. The precursor was also run by itself, on the steps that all its cycles on this face share, and once more with its metal's carbides, nitrides, oxides and phosphides free to grow and one atomic layer of the film within reach. Any carbon of its own can also become graphite, with no barrier, in a third such run, and in no other. In those three its own O, and its N except on a nitride, are crowded as its other fragments are. No other solid has a surface of its own, so the model can miss the growth of an oxide that ends a real window. The cycles ended sooner only where they repeated exactly, or were very slow to integrate. Any others are marked as still changing if their deposit varied by over 5% plus 0.005 atoms a nm² in the last 30, unless they swing. A swing's mean can depend on the time steps. Bare foreign adatoms that are under 1e-20 a site name no solid, unless the face also holds islands of them, or bare carbon chains.", "crowding": "A fragment's binding weakens as in DFT's layers of it, or of one with the same two or more atoms other than H, and steeply beyond the densest, which a small cell can make too sharp for a large ligand. Any other, and NH3, is raised by the layer's spreading pressure times its van der Waals footprint, and if it's volatile by at most its binding. Any attraction in DFT's layers is left out, unless single atoms gather into islands. A gas with a calculated vapour pressure counts as volatile above 1e-4 Pa, a sharp switch that can itself start or stop the growth. Only this cycle's own layers lend their curves, so another cycle on this face may crowd the same fragment differently. A molecule that may lie on top of the layer takes almost no room, so one that evaporates slowly can pile up past a layer. A metal complex's saddle is raised as its reactants are, and any other by the mean of its two sides. There are no hydrogen bonds between unlike species, so NH3 and H2O are hindered too much. In 5678 of our rev-vdW-DF2 calculations of a fragment or a saddle in a layer of another, made after this rule was chosen, the mean rise was 0.52 eV, and 0.80 eV by this rule, whose mean error was 0.50 eV (77% of the rises' mean size). 40% of those layers were of O, CO, Cl or F, and 75% on pure metals. A full layer can jam, since a step's products need their whole size in it, which can give a false lack of growth. Growth can be very sensitive to those sizes: making one residue 7% smaller cut one cycle's a hundredfold, and giving fragments that differ only in H their own sizes, in place of one, moved some onsets by over 200 K, in several functionals alike. The model also assumes that H crowds only H, that bare metal atoms crowd only each other, that a co-reactant's own O, N, halogen, Si, B, Al or Zn species crowd only each other (but for O beside a halide or oxide precursor), and that all the rest crowd each other. In DFT's layers those groups do crowd each other. The assumption stands in for a real layer's defects and for reactions on top of it, so the groups' amounts can add up to more than a real face holds. One further run has a single group. Where a layer was calculated in two cells, and its lone fragment binds more strongly in the wider one than in the narrower, that gain counts as part of the crowding here, also for the fragments that take its curve, and so isn't in the printed steps."}, "checks_against_measurements": ["This model missed our pass mark against published processes (70% of each outcome right, and temperatures within 50 K, better than guessing their median and 75% in order). So did an earlier version, whose cases guided its changes. It ran at its own doses, on flat faces, and is fitted to no case, but wasn't built blind to any. Growth counted, self-limited or not, at any temperature that the paper tried, unless one foreign solid stayed favoured. The figures are rev-vdW-DF2's. Its new cases are too few for a pass. Of 6 processes that grew the metal, it grew it in 3, but all of those are just old cases with one more dose. In 6 that grew an oxide or a nitride, it grew no metal, but nothing else either. For 7 precursors, its temperatures of decomposition were a mean 219 K from the published ones (42% of the absolute temperature; +162 K with its sign), or 120 K (23%; +40 K) if their carbon can become graphite, against 85 K for guessing their median. Many of the published ones are only upper bounds, and one is disputed. On the old cases, which are no test of the changes, it grew the metal in 19 of the 24 that did (RPBE in 4, and rev-vdW-DF2 in 2 if every adsorbate crowds every other), and wrongly in 3 of the 11 that didn't. It was off by 78 K (16%; +58 K) in 18 lowest reported temperatures of growth, against 47 K for guessing, and by 267 K (50%; +255 K) in 8 of decomposition, or 126 K (24%; +37 K) with graphite, against 86 K. Temperatures outside 50 to 650 °C count as those ends, and without graphite 9 of the 15 precursors didn't decompose below 650 °C. Most of the processes that grew the metal burn the ligands of Ru, Rh or Ir, and none confirms the model's growth from a chloride, or of a silicide or an aluminide.", "Against the tabulated enthalpies of 26 whole reactions of 12 precursors (halides, carbonyls and RuO₄), for each molecule of precursor, the mean absolute error was 1.57 eV (47% of the mean size) in rev-vdW-DF2, 1.59 (47%) in r²SCAN+rVV10, 1.94 (57%) in optB88-vdW and 1.76 (52%) in RPBE. Every one was too far uphill in every method, so the methods' spread doesn't show this error. VASP repeated three of them in all but RPBE, and was a further 0.05 to 0.36 eV uphill (2% to 13% of the error). In rev-vdW-DF2, 93 differences between them of over 0.3 eV (5.1 on average) were 15% off, and 95% had the right sign. So rev-vdW-DF2 missed our pass mark (0.5 eV and 15%). For 3 that burn two precursors' ligands, the mean absolute error was 5.53 eV (8.9% of the mean size) in rev-vdW-DF2, 4.46 (7.1%) in r²SCAN+rVV10, 5.67 (9.1%) in optB88-vdW and 4.88 (7.8%) in RPBE. So rev-vdW-DF2 missed our pass mark (the same).", "Against 15 barriers of small molecules on Ru, Rh, Ir and NiAl, derived from measurements (three are those of functionals that match molecular beams, one of them RPBE), the mean absolute error was 0.41 eV (46% of the mean size) in rev-vdW-DF2, 0.50 (55%) in r²SCAN+rVV10, 0.35 (39%) in optB88-vdW and 0.16 (18%) in RPBE. On average rev-vdW-DF2 put the 7 from the gas 0.56 eV (77%) too low, the 5 splittings on the surface 0.29 eV (31%) too low and the 3 recombinations 0.28 eV (22%) too high. In rev-vdW-DF2, 29 differences between them of over 0.2 eV (0.87 on average) were 58% off, and 86% had the right sign. So rev-vdW-DF2 missed our pass mark (0.2 eV and 25%, with differences under 50% off and 85% right in sign). RPBE met it. Trends between faces are barely tested. No measured case had a halogen, a precursor or a large ligand, or was on Mo or a silicide.", "Against 9 binding energies of H, O and small molecules on Ru, Rh and Ir, derived from measurements, the mean absolute error was 0.33 eV (29% of the mean size) in rev-vdW-DF2, 0.49 (43%) in r²SCAN+rVV10, 0.33 (29%) in optB88-vdW and 0.29 (25%) in RPBE. In rev-vdW-DF2, all of them were too strong. RPBE's error is mostly that of NH₃ and two alkanes, which it binds too weakly or not at all. In rev-vdW-DF2, 7 differences between them of over 0.2 eV (0.61 on average) were 25% off, and 100% had the right sign. So rev-vdW-DF2 missed our pass mark (0.2 eV and 25%, with differences under 50% off and 85% right in sign). Trends between faces are barely tested. No measured case had a halogen, a precursor or a large ligand, or was on Mo or a compound."], "this_network": {"fragments": 81, "steps": {"with a saddle": 104, "with no saddle on their lowest proposed path": 1, "with an estimated top": 3}, "layers": 13}, "how_steps_are_given": "Each functional's list is the reaction energy and the barrier (electronic, in eV), and log10 of the rate constant per second at 200, 300 and 400 °C. All are for the bare face, and count from reactants that lie apart, so crowding changes them. A rate is the constant times each reactant's coverage, and a landing's is for one site at its dose's pressure. The bonds and the prefactor are rev-vdW-DF2's, and the prefactor goes with the electronic barrier at 300 °C. The lists of fastest steps rank only scissions, chosen transfers and desorption, and not additions or most other reverse steps, which may be faster.", "cycle": {"simulation": "rev-vdW-DF2's at 400 °C", "outcome": "self-limited growth", "its mean cycle's balance for each Ir atom, to two figures, without traces but with side reactions, which an endless supply of gas can make huge": "Ir(MeCp)(cod)(g) + 30 NH3(g) → Ir(s) + 0.36 C2H4(g) + 10 HCN(g) + 42 H2(g) + 9.9 N2(g) + 3.1 CH4(g)", "route": "One closed route along that cycle's net flows, for one unit of Ir. Others run beside it, so its net reaction needn't be the balance. On balance this route takes up no H2.", "net": {"reaction": "Ir(MeCp)(cod)(g) + 14 NH3(g) → Ir(s) + 14 HCN(g) + 47/2 H2(g)", "electronic energy, and free energy at 200, 300 and 400 °C with each gas at 1 bar, in eV": {"rev-vdW-DF2": [30.16, 10.06, 7.01, 3.89], "r²SCAN+rVV10": [33.61, 13.51, 10.45, 7.34], "optB88-vdW": [28.58, 8.48, 5.42, 2.31], "RPBE": [27.96, 7.86, 4.8, 1.69]}, "agreement": "The functionals agree on the sign at 300 °C, where they differ by up to 5.65 eV, or 82% of its mean size.", "by_other_methods": {"about": "Enthalpy at 298 K, partly from measurement. The gases and the solid's free atoms are in each method, in Gaussians, with rev-vdW-DF2's vibrations. The atoms condense by their elements' measured enthalpies of sublimation (CRC Handbook, 2000), and a compound forms from its elements in rev-vdW-DF2. It has no spin–orbit coupling, whose lowering of a heavy atom would put deposition further downhill. No rate or simulation uses it. Against the tabulated enthalpies of 12 reductions of gaseous halides and oxides by H₂, the mean absolute error was 0.46 eV (20% of the mean size) in ωB97M-V, 0.55 (23%) in ωB97M(2) and 0.35 (15%) in CCSD(T). So ωB97M-V missed our pass mark (0.5 eV and 15%). On the 26 reactions by which the slabs' methods were checked, the mean absolute error was 0.72 eV (21% of the mean size) in ωB97M-V, 0.85 (25%) in ωB97M(2) and 0.32 (9.4%) in CCSD(T). On the 3 that burn ligands, the mean absolute error was 1.68 eV (2.7% of the mean size) in ωB97M-V, 1.68 (2.7%) in ωB97M(2) and 0.32 (2.1%) in CCSD(T) (on the 1 that gave a value). No scored case had Rh or Ir.", "enthalpy_at_25_°C_eV": {"CCSD(T)": 24.1, "ωB97M-V": 25.89, "ωB97M(2)": 25.47}}}, "doses": [{"dose": "Ir(MeCp)(cod)", "sum": "Ir(MeCp)(cod)(g) → Ir(s) + CCHCHCHC* + 9/4 CCHCHC* + 23/4 H2(g)", "steps": [{"step": "Ir(MeCp)(cod)(g) → Ir(MeCp)(cod)*", "rev-vdW-DF2": [-1.29, 0.0, 3.6, 3.6, 3.5], "r²SCAN+rVV10": [-1.65, 0.0, 3.6, 3.6, 3.5], "optB88-vdW": [-1.37, 0.0, 3.6, 3.6, 3.5], "RPBE": [0.44, 0.44, -6.0, -5.1, -4.5]}, {"step": "Ir(MeCp)(cod)* → Ir(cyclo[CCH2CH2CHCHCH2CH2CH])(MeCp)* + H*", "note": "Its lowest proposed path had no saddle. Any further barrier is the height of a pose on that path over the lowest one.", "rev-vdW-DF2": [-2.64, 10.0, 10.4, 10.7], "r²SCAN+rVV10": [-3.0, 0.13, 12.0, 12.0, 12.1], "optB88-vdW": [-2.48, 0.55, 7.5, 8.3, 8.9], "RPBE": [-1.18, 1.57, -3.4, -0.6, 1.3], "log10_prefactor": 13.1}, {"step": "Ir(cyclo[CCH2CH2CHCHCH2CH2CH])(MeCp)* → Ir(MeCp)* + cyclo[CCH2CH2CHCHCH2CH2CH]*", "note": "Its top isn't a converged saddle, but is held where a learned potential's was.", "rev-vdW-DF2": [0.08, 1.78, -4.5, -1.2, 1.1], "r²SCAN+rVV10": [0.06, 1.84, -5.1, -1.7, 0.7], "optB88-vdW": [0.09, 1.72, -3.8, -0.7, 1.6], "RPBE": [-0.41, 1.53, -1.9, 0.9, 2.9], "log10_prefactor": 14.4}, {"step": "cyclo[CCH2CH2CHCHCH2CH2CH]* → cyclo[CCH2CH2CHCCH2CH2CH]* + H*", "rev-vdW-DF2": [-0.47, 0.14, 12.6, 12.7, 12.7], "r²SCAN+rVV10": [-0.57, 0.07, 13.0, 13.1, 13.1], "optB88-vdW": [-0.37, 0.25, 11.4, 11.7, 11.8], "RPBE": [-0.28, 0.3, 10.9, 11.2, 11.5], "bonds_at_the_saddle": "C–H 1.40 Å", "log10_prefactor": 13.9}, {"step": "cyclo[CCH2CH2CHCCH2CH2CH]* → cyclo[CCH2CH2CHCCHCH2CH]* + H*", "rev-vdW-DF2": [-0.38, 0.32, 10.5, 11.0, 11.3], "r²SCAN+rVV10": [-0.43, 0.3, 10.7, 11.1, 11.4], "optB88-vdW": [-0.33, 0.41, 9.6, 10.2, 10.7], "RPBE": [-0.3, 0.4, 9.7, 10.3, 10.7], "bonds_at_the_saddle": "C–H 1.51 Å", "log10_prefactor": 13.8}, {"step": "cyclo[CCH2CH2CHCCHCH2CH]* → cyclo[CCCH2CH2CCHCH2CH]* + H*", "rev-vdW-DF2": [-0.29, 0.32, 10.6, 11.1, 11.4], "r²SCAN+rVV10": [-0.42, 0.21, 11.7, 12.0, 12.2], "optB88-vdW": [-0.24, 0.41, 9.7, 10.3, 10.8], "RPBE": [-0.27, 0.36, 10.2, 10.8, 11.2], "bonds_at_the_saddle": "C–H 1.46 Å", "log10_prefactor": 13.9}, {"step": "cyclo[CCCH2CH2CCHCH2CH]* → cyclo[CCCH2CH2CCCH2CH]* + H*", "rev-vdW-DF2": [-0.07, 0.69, 6.9, 8.0, 8.8], "r²SCAN+rVV10": [-0.18, 0.62, 7.6, 8.6, 9.3], "optB88-vdW": [-0.02, 0.77, 6.0, 7.3, 8.2], "RPBE": [-0.04, 0.74, 6.3, 7.5, 8.4], "bonds_at_the_saddle": "C–H 1.39 Å", "log10_prefactor": 14.0}, {"step": "cyclo[CCCH2CH2CCCH2CH]* → CCH2CH2CCCH2CHC*", "rev-vdW-DF2": [-0.8, 1.03, 2.8, 4.6, 5.9], "r²SCAN+rVV10": [-0.93, 1.01, 2.9, 4.7, 6.0], "optB88-vdW": [-0.78, 1.07, 2.3, 4.3, 5.6], "RPBE": [-0.93, 1.03, 2.8, 4.6, 5.9], "bonds_at_the_saddle": "C–C 1.93 Å", "log10_prefactor": 13.6}, {"step": "CCH2CH2CCCH2CHC* → CCH2CH2CCCHCHC* + H*", "rev-vdW-DF2": [0.07, 1.09, 3.6, 5.4, 6.6], "r²SCAN+rVV10": [0.11, 1.2, 2.4, 4.3, 5.7], "optB88-vdW": [0.02, 1.11, 3.4, 5.1, 6.4], "RPBE": [0.02, 1.12, 3.2, 5.0, 6.3], "bonds_at_the_saddle": "C–H 1.46 Å", "log10_prefactor": 14.9}, {"step": "CCH2CH2CCCHCHC* → CCH2CH2C* + CCHCHC*", "rev-vdW-DF2": [-0.35, 1.54, -2.4, 0.3, 2.3], "r²SCAN+rVV10": [-0.51, 1.61, -3.2, -0.3, 1.7], "optB88-vdW": [-0.17, 1.6, -3.1, -0.3, 1.8], "RPBE": [-0.23, 1.59, -3.0, -0.1, 1.9], "bonds_at_the_saddle": "C–C 1.94 Å", "log10_prefactor": 13.9}, {"step": "Ir(MeCp)* → Ir(cyclo[C(CH2)CHCHCHCH])* + H*", "rev-vdW-DF2": [0.12, 0.96, 3.4, 4.9, 6.0], "r²SCAN+rVV10": [0.01, 1.03, 2.7, 4.4, 5.5], "optB88-vdW": [0.18, 0.98, 3.2, 4.8, 5.9], "RPBE": [0.49, 1.1, 1.9, 3.7, 5.0], "bonds_at_the_saddle": "C–H 1.94 Å", "log10_prefactor": 13.4}, {"step": "Ir(cyclo[C(CH2)CHCHCHCH])* → Ir* + cyclo[C(CH2)CHCHCHCH]*", "rev-vdW-DF2": [0.07, 1.01, 1.9, 3.5, 4.7], "r²SCAN+rVV10": [0.05, 1.06, 1.4, 3.1, 4.4], "optB88-vdW": [0.14, 1.14, 0.5, 2.4, 3.8], "RPBE": [0.63, 1.66, -5.0, -2.1, -0.1], "bonds_at_the_saddle": "Ir–C 2.20 Å", "log10_prefactor": 12.5}, {"step": "cyclo[C(CH2)CHCHCHCH]* → cyclo[C(CH)CHCHCHCH]* + H*", "rev-vdW-DF2": [0.59, 1.1, 2.6, 4.4, 5.7], "r²SCAN+rVV10": [0.54, 1.11, 2.6, 4.4, 5.7], "optB88-vdW": [0.68, 1.21, 1.4, 3.4, 4.9], "RPBE": [0.67, 1.19, 1.7, 3.7, 5.1], "bonds_at_the_saddle": "C–H 1.51 Å", "log10_prefactor": 14.1}, {"step": "cyclo[C(CH)CHCHCHCH]* → cyclo[C(C)CHCHCHCH]* + H*", "rev-vdW-DF2": [0.02, 0.63, 7.7, 8.7, 9.4], "r²SCAN+rVV10": [-0.04, 0.61, 8.0, 8.9, 9.6], "optB88-vdW": [0.08, 0.71, 6.9, 8.0, 8.8], "RPBE": [0.07, 0.69, 7.1, 8.2, 9.0], "bonds_at_the_saddle": "C–H 1.49 Å", "log10_prefactor": 14.3}, {"step": "cyclo[C(C)CHCHCHCH]* → cyclo[C(C)CCHCHCH]* + H*", "rev-vdW-DF2": [0.34, 0.98, 4.6, 6.3, 7.4], "r²SCAN+rVV10": [0.34, 1.02, 4.2, 5.9, 7.1], "optB88-vdW": [0.28, 0.96, 4.9, 6.5, 7.6], "RPBE": [0.17, 0.84, 6.1, 7.5, 8.5], "bonds_at_the_saddle": "C–H 1.47 Å", "log10_prefactor": 14.9}, {"step": "cyclo[C(C)CCHCHCH]* → CCHCHCHCC*", "rev-vdW-DF2": [-0.29, 0.95, 4.1, 5.8, 7.0], "r²SCAN+rVV10": [-0.3, 1.03, 3.2, 5.1, 6.4], "optB88-vdW": [-0.37, 0.93, 4.3, 6.0, 7.2], "RPBE": [-0.51, 0.8, 5.7, 7.1, 8.2], "bonds_at_the_saddle": "C–C 1.96 Å", "log10_prefactor": 14.2}, {"step": "CCHCHCHCC* → CCHCHCHC* + C*", "rev-vdW-DF2": [-0.56, 0.9, 4.0, 5.6, 6.7], "r²SCAN+rVV10": [-0.75, 0.92, 3.8, 5.4, 6.6], "optB88-vdW": [-0.4, 1.0, 3.0, 4.8, 6.0], "RPBE": [-0.23, 1.04, 2.5, 4.4, 5.7], "bonds_at_the_saddle": "C–C 1.92 Å", "log10_prefactor": 13.5}, {"step": "CCH2CH2C* → CCH2CHC* + H*", "rev-vdW-DF2": [0.28, 0.99, 3.7, 5.4, 6.5], "r²SCAN+rVV10": [0.16, 0.93, 4.4, 5.9, 6.9], "optB88-vdW": [0.35, 1.08, 2.8, 4.6, 5.9], "RPBE": [0.43, 1.15, 2.1, 4.0, 5.3], "bonds_at_the_saddle": "C–H 1.63 Å", "log10_prefactor": 14.1}, {"step": "CCH2CHC* → CCHCHC* + H*", "rev-vdW-DF2": [-0.14, 0.8, 5.8, 7.1, 8.0], "r²SCAN+rVV10": [-0.23, 0.75, 6.4, 7.6, 8.4], "optB88-vdW": [-0.08, 0.9, 4.8, 6.2, 7.3], "RPBE": [-0.02, 0.93, 4.5, 6.0, 7.0], "bonds_at_the_saddle": "C–H 1.47 Å", "log10_prefactor": 14.1}, {"step": "C* + H* → CH*", "times": "1/2", "rev-vdW-DF2": [-0.47, 0.63, 6.5, 7.6, 8.4], "r²SCAN+rVV10": [-0.37, 0.68, 6.0, 7.2, 8.1], "optB88-vdW": [-0.5, 0.66, 6.2, 7.3, 8.2], "RPBE": [-0.54, 0.62, 6.6, 7.7, 8.5], "bonds_at_the_saddle": "C–H 1.53 Å", "log10_prefactor": 13.2}, {"step": "CH* + C* → CHC*", "times": "1/4", "rev-vdW-DF2": [0.72, 1.44, -2.3, 0.4, 2.3], "r²SCAN+rVV10": [0.79, 1.53, -3.2, -0.4, 1.6], "optB88-vdW": [0.68, 1.41, -2.0, 0.6, 2.5], "RPBE": [0.65, 1.41, -2.0, 0.7, 2.5], "bonds_at_the_saddle": "C–C 2.29 Å", "log10_prefactor": 13.0}, {"step": "CHC* + CH* → CHCHC*", "times": "1/4", "rev-vdW-DF2": [0.0, 1.27, -0.5, 1.8, 3.4], "r²SCAN+rVV10": [0.08, 1.4, -1.9, 0.7, 2.5], "optB88-vdW": [-0.05, 1.25, -0.3, 2.0, 3.6], "RPBE": [-0.01, 1.27, -0.6, 1.8, 3.4], "bonds_at_the_saddle": "C–C 2.00 Å", "log10_prefactor": 13.0}, {"step": "CHCHC* + C* → CCHCHC*", "times": "1/4", "rev-vdW-DF2": [-0.53, 1.12, 1.2, 3.2, 4.7], "r²SCAN+rVV10": [-0.42, 1.27, -0.4, 1.9, 3.6], "optB88-vdW": [-0.54, 1.12, 1.2, 3.3, 4.7], "RPBE": [-0.57, 1.12, 1.2, 3.3, 4.7], "bonds_at_the_saddle": "C–C 2.13 Å", "log10_prefactor": 13.1}, {"step": "2 H* → H2*", "times": "23/4", "rev-vdW-DF2": [0.96, 1.01, 4.0, 6.0, 7.3], "r²SCAN+rVV10": [1.18, 1.19, 2.2, 4.4, 6.0], "optB88-vdW": [0.88, 0.95, 4.7, 6.5, 7.8], "RPBE": [0.77, 0.93, 4.9, 6.7, 7.9], "bonds_at_the_saddle": "H–H 0.76 Å", "log10_prefactor": 14.9}, {"step": "H2* → H2(g)", "times": "23/4", "rev-vdW-DF2": [0.05, 0.05, 11.1, 11.0, 11.0], "r²SCAN+rVV10": [0.06, 0.06, 11.0, 10.9, 10.9], "optB88-vdW": [0.06, 0.06, 11.0, 10.9, 10.9], "RPBE": [-0.02, 0.0, 11.8, 11.6, 11.5], "log10_prefactor": 11.4}, {"step": "Ir* → Ir(s)", "reaction_energy_eV": {"rev-vdW-DF2": -1.83, "r²SCAN+rVV10": -1.93, "optB88-vdW": -1.73, "RPBE": -1.72}}]}, {"dose": "NH3", "sum": "CCHCHCHC* + 9/4 CCHCHC* + 14 NH3(g) → 14 HCN(g) + 71/4 H2(g)", "steps": [{"step": "CCHCHCHC* → CHCHCHC* + C*", "rev-vdW-DF2": [0.59, 1.66, -4.9, -1.9, 0.2], "r²SCAN+rVV10": [0.45, 1.64, -4.8, -1.8, 0.3], "optB88-vdW": [0.71, 1.67, -5.1, -2.1, 0.1], "RPBE": [0.73, 1.72, -5.6, -2.5, -0.3], "bonds_at_the_saddle": "C–C 2.58 Å", "log10_prefactor": 12.6}, {"step": "CHCHCHC* → CCHCHC* + H*", "rev-vdW-DF2": [-0.28, 0.32, 11.0, 11.4, 11.7], "r²SCAN+rVV10": [-0.36, 0.27, 11.6, 11.9, 12.1], "optB88-vdW": [-0.21, 0.43, 9.9, 10.5, 11.0], "RPBE": [-0.22, 0.39, 10.3, 10.8, 11.2], "bonds_at_the_saddle": "C–H 1.46 Å", "log10_prefactor": 14.3}, {"step": "CCHCHC* → CHCHC* + C*", "times": "13/4", "rev-vdW-DF2": [0.53, 1.65, -3.9, -0.9, 1.2], "r²SCAN+rVV10": [0.42, 1.69, -4.3, -1.3, 0.9], "optB88-vdW": [0.54, 1.65, -4.0, -0.9, 1.2], "RPBE": [0.57, 1.69, -4.3, -1.2, 0.9], "bonds_at_the_saddle": "C–C 2.13 Å", "log10_prefactor": 13.6}, {"step": "CHCHC* → CHC* + CH*", "times": "13/4", "rev-vdW-DF2": [0.0, 1.27, 0.6, 2.9, 4.5], "r²SCAN+rVV10": [-0.08, 1.32, 0.2, 2.5, 4.1], "optB88-vdW": [0.05, 1.3, 0.4, 2.7, 4.3], "RPBE": [0.01, 1.29, 0.5, 2.8, 4.4], "bonds_at_the_saddle": "C–C 2.00 Å", "log10_prefactor": 14.1}, {"step": "NH3(g) → NH3*", "times": "14", "rev-vdW-DF2": [-1.3, 0.0, 5.3, 5.2, 5.2], "r²SCAN+rVV10": [-1.48, 0.0, 5.3, 5.2, 5.2], "optB88-vdW": [-1.28, 0.0, 5.3, 5.2, 5.2], "RPBE": [-0.74, 0.0, 5.3, 5.2, 5.2]}, {"step": "CHC* → CH* + C*", "times": "13/4", "rev-vdW-DF2": [-0.72, 0.72, 5.1, 6.4, 7.3], "r²SCAN+rVV10": [-0.79, 0.73, 5.1, 6.4, 7.3], "optB88-vdW": [-0.68, 0.74, 5.0, 6.3, 7.2], "RPBE": [-0.65, 0.76, 4.8, 6.1, 7.1], "bonds_at_the_saddle": "C–C 2.29 Å", "log10_prefactor": 12.8}, {"step": "NH3* → NH2* + H*", "times": "14", "rev-vdW-DF2": [0.3, 1.32, 0.7, 2.7, 4.2], "r²SCAN+rVV10": [0.25, 1.41, -0.3, 2.0, 3.6], "optB88-vdW": [0.33, 1.33, 0.5, 2.6, 4.1], "RPBE": [0.44, 1.38, 0.0, 2.2, 3.8], "bonds_at_the_saddle": "N–H 1.66 Å", "log10_prefactor": 14.3}, {"step": "NH2* → NH* + H*", "times": "14", "rev-vdW-DF2": [-0.21, 1.04, 3.8, 5.5, 6.6], "r²SCAN+rVV10": [-0.25, 1.05, 3.7, 5.4, 6.6], "optB88-vdW": [-0.19, 1.1, 3.2, 5.0, 6.2], "RPBE": [-0.15, 1.13, 2.9, 4.7, 6.0], "bonds_at_the_saddle": "N–H 1.36 Å", "log10_prefactor": 14.6}, {"step": "CH* → C* + H*", "times": "13/2", "rev-vdW-DF2": [0.47, 1.1, 2.6, 4.5, 5.8], "r²SCAN+rVV10": [0.37, 1.05, 3.2, 4.9, 6.2], "optB88-vdW": [0.5, 1.17, 1.9, 3.9, 5.3], "RPBE": [0.54, 1.17, 1.9, 3.9, 5.3], "bonds_at_the_saddle": "C–H 1.53 Å", "log10_prefactor": 14.2}, {"step": "NH* → H* + N*", "times": "14", "rev-vdW-DF2": [0.21, 1.19, 2.1, 4.1, 5.5], "r²SCAN+rVV10": [0.14, 1.21, 2.0, 4.0, 5.4], "optB88-vdW": [0.23, 1.24, 1.6, 3.7, 5.1], "RPBE": [0.23, 1.2, 2.1, 4.1, 5.5], "bonds_at_the_saddle": "N–H 1.41 Å", "log10_prefactor": 14.6}, {"step": "C* + N* → CN*", "times": "14", "rev-vdW-DF2": [0.52, 2.03, -7.8, -4.0, -1.4], "r²SCAN+rVV10": [0.6, 2.18, -9.3, -5.3, -2.5], "optB88-vdW": [0.37, 2.03, -7.7, -4.0, -1.4], "RPBE": [0.28, 1.96, -7.0, -3.4, -0.8], "bonds_at_the_saddle": "C–N 1.79 Å", "log10_prefactor": 13.8}, {"step": "CN* + H* → HCN*", "times": "14", "rev-vdW-DF2": [-0.1, 0.95, 2.7, 4.4, 5.6], "r²SCAN+rVV10": [0.01, 1.07, 1.4, 3.3, 4.7], "optB88-vdW": [-0.05, 1.04, 1.8, 3.6, 4.9], "RPBE": [-0.02, 1.02, 2.0, 3.8, 5.1], "bonds_at_the_saddle": "C–H 1.32 Å", "log10_prefactor": 12.8}, {"step": "HCN* → HCN(g)", "times": "14", "rev-vdW-DF2": [1.42, 1.42, 2.4, 5.0, 6.7], "r²SCAN+rVV10": [1.67, 1.67, -0.2, 2.8, 4.9], "optB88-vdW": [1.27, 1.27, 3.9, 6.2, 7.8], "RPBE": [0.67, 0.67, 10.3, 11.5, 12.3], "log10_prefactor": 17.4}, {"step": "2 H* → H2*", "times": "71/4", "values": "as above"}, {"step": "H2* → H2(g)", "times": "71/4", "values": "as above"}]}]}, "competing_reactions": {"fastest_steps_of_each_reactant_and_ligand": {"Ir(MeCp)(cod)*": [{"step": "Ir(MeCp)(cod)* → Ir(cyclo[CCH2CH2CHCHCH2CH2CH])(MeCp)* + H*", "values": "as above"}, {"step": "Ir(MeCp)(cod)* → Ir(cyclo[C(CH2)CHCHCHCH])(cod)* + H*", "rev-vdW-DF2": [-2.85, 0.61, 6.8, 7.9, 8.7], "r²SCAN+rVV10": [-3.22, 0.57, 7.2, 8.2, 8.9], "optB88-vdW": [-2.68, 0.7, 5.8, 7.1, 8.0], "RPBE": [-1.47, 0.61, 6.7, 7.9, 8.6], "bonds_at_the_saddle": "C–H 1.43 Å", "log10_prefactor": 13.2}, {"step": "Ir(MeCp)(cod)* → Ir(MeCp)(cod)(g)", "rev-vdW-DF2": [1.29, 1.29, 4.1, 6.5, 8.2], "r²SCAN+rVV10": [1.65, 1.65, 0.3, 3.4, 5.6], "optB88-vdW": [1.37, 1.37, 3.3, 5.9, 7.6], "RPBE": [-0.44, 0.0, 13.0, 13.1, 13.1], "log10_prefactor": 17.9}], "NH3*": [{"step": "NH3* → NH3(g)", "rev-vdW-DF2": [1.3, 1.3, 2.8, 4.9, 6.5], "r²SCAN+rVV10": [1.48, 1.48, 0.9, 3.4, 5.2], "optB88-vdW": [1.28, 1.28, 3.1, 5.2, 6.7], "RPBE": [0.74, 0.74, 8.8, 9.9, 10.7], "log10_prefactor": 16.4}, {"step": "NH3* + NH* → 2 NH2*", "rev-vdW-DF2": [0.52, 1.02, 2.5, 4.2, 5.4], "r²SCAN+rVV10": [0.5, 1.08, 2.0, 3.7, 5.0], "optB88-vdW": [0.53, 1.02, 2.5, 4.2, 5.4], "RPBE": [0.59, 1.04, 2.4, 4.1, 5.3], "bonds_at_the_saddle": "N–H 1.23 Å, H–N 1.35 Å", "log10_prefactor": 13.2}, {"step": "NH3* + N* → NH2* + NH*", "rev-vdW-DF2": [0.1, 1.17, 1.1, 3.0, 4.4], "r²SCAN+rVV10": [0.11, 1.29, -0.1, 2.0, 3.5], "optB88-vdW": [0.1, 1.14, 1.4, 3.2, 4.6], "RPBE": [0.21, 1.19, 0.9, 2.8, 4.2], "bonds_at_the_saddle": "N–H 1.16 Å, N–H 1.60 Å", "log10_prefactor": 13.3}, {"step": "NH3* → NH2* + H*", "values": "as above"}], "H2*": [{"step": "H2* → H2(g)", "values": "as above"}, {"step": "H2* → 2 H*", "rev-vdW-DF2": [-0.96, 0.06, 10.7, 10.8, 10.9], "r²SCAN+rVV10": [-1.18, 0.0, 11.3, 11.3, 11.3], "optB88-vdW": [-0.88, 0.07, 10.6, 10.7, 10.8], "RPBE": [-0.77, 0.16, 9.6, 9.9, 10.1], "bonds_at_the_saddle": "H–H 0.76 Å", "log10_prefactor": 11.3}], "(MeCp)*": [{"step": "(MeCp)* → cyclo[C(CH2)CHCHCHCH]* + H*", "rev-vdW-DF2": [-0.49, 0.51, 9.1, 9.9, 10.4], "r²SCAN+rVV10": [-0.62, 0.43, 9.9, 10.5, 11.0], "optB88-vdW": [-0.43, 0.61, 8.0, 9.0, 9.6], "RPBE": [-0.32, 0.66, 7.5, 8.5, 9.3], "bonds_at_the_saddle": "C–H 1.38 Å", "log10_prefactor": 14.3}], "cod*": [{"step": "cod* → cyclo[CCH2CH2CHCHCH2CH2CH]* + H*", "rev-vdW-DF2": [-0.43, 0.13, 12.6, 12.6, 12.6], "r²SCAN+rVV10": [-0.46, 0.09, 13.0, 12.9, 12.9], "optB88-vdW": [-0.35, 0.25, 11.3, 11.5, 11.7], "RPBE": [-0.35, 0.22, 11.5, 11.8, 11.9], "bonds_at_the_saddle": "C–H 1.46 Å", "log10_prefactor": 13.7}, {"step": "cod* → cod(g)", "rev-vdW-DF2": [2.07, 2.07, -2.9, 0.9, 3.6], "r²SCAN+rVV10": [2.54, 2.54, -7.9, -3.2, 0.1], "optB88-vdW": [1.95, 1.95, -1.6, 2.0, 4.5], "RPBE": [-0.05, 0.0, 13.0, 13.1, 13.1], "log10_prefactor": 19.2}]}, "the_precursor_alone": {"about": "One dose and purge of the precursor on the clean face at 400 °C, in rev-vdW-DF2's simulation.", "gases_given_off_less_taken_up_per_nm2": {"H2(g)": 7.5, "Ir(MeCp)(cod)(g)": -1.3, "cyclo[C(CH2)CHCHCHCH](g)": 0.049}, "left_on_each_nm2": {"CCHCHC*": 2.9, "CCHCHCHC*": 1.3}, "one_of_its_routes": "Ir(MeCp)(cod)(g) → Ir(s) + CCHCHCHC* + 9/4 CCHCHC* + 23/4 H2(g)", "steps": [{"step": "Ir(MeCp)(cod)(g) → Ir(MeCp)(cod)*", "values": "as above"}, {"step": "Ir(MeCp)(cod)* → Ir(cyclo[CCH2CH2CHCHCH2CH2CH])(MeCp)* + H*", "values": "as above"}, {"step": "Ir(cyclo[CCH2CH2CHCHCH2CH2CH])(MeCp)* → Ir(MeCp)* + cyclo[CCH2CH2CHCHCH2CH2CH]*", "values": "as above"}, {"step": "cyclo[CCH2CH2CHCHCH2CH2CH]* → cyclo[CCH2CH2CHCCH2CH2CH]* + H*", "values": "as above"}, {"step": "cyclo[CCH2CH2CHCCH2CH2CH]* → cyclo[CCH2CH2CHCCHCH2CH]* + H*", "values": "as above"}, {"step": "cyclo[CCH2CH2CHCCHCH2CH]* → cyclo[CCCH2CH2CCHCH2CH]* + H*", "values": "as above"}, {"step": "cyclo[CCCH2CH2CCHCH2CH]* → cyclo[CCCH2CH2CCCH2CH]* + H*", "values": "as above"}, {"step": "cyclo[CCCH2CH2CCCH2CH]* → CCH2CH2CCCH2CHC*", "values": "as above"}, {"step": "CCH2CH2CCCH2CHC* → CCH2CH2CCCHCHC* + H*", "values": "as above"}, {"step": "CCH2CH2CCCHCHC* → CCH2CH2C* + CCHCHC*", "values": "as above"}, {"step": "Ir(MeCp)* → Ir(cyclo[C(CH2)CHCHCHCH])* + H*", "values": "as above"}, {"step": "Ir(cyclo[C(CH2)CHCHCHCH])* → Ir* + cyclo[C(CH2)CHCHCHCH]*", "values": "as above"}, {"step": "cyclo[C(CH2)CHCHCHCH]* → cyclo[C(CH)CHCHCHCH]* + H*", "values": "as above"}, {"step": "cyclo[C(CH)CHCHCHCH]* → cyclo[C(C)CHCHCHCH]* + H*", "values": "as above"}, {"step": "cyclo[C(C)CHCHCHCH]* → cyclo[C(C)CCHCHCH]* + H*", "values": "as above"}, {"step": "cyclo[C(C)CCHCHCH]* → CCHCHCHCC*", "values": "as above"}, {"step": "CCHCHCHCC* → CCHCHCHC* + C*", "values": "as above"}, {"step": "CCH2CH2C* → CCH2CHC* + H*", "values": "as above"}, {"step": "CCH2CHC* → CCHCHC* + H*", "values": "as above"}, {"step": "C* + H* → CH*", "times": "1/2", "values": "as above"}, {"step": "CH* + C* → CHC*", "times": "1/4", "values": "as above"}, {"step": "CHC* + CH* → CHCHC*", "times": "1/4", "values": "as above"}, {"step": "CHCHC* + C* → CCHCHC*", "times": "1/4", "values": "as above"}, {"step": "2 H* → H2*", "times": "23/4", "values": "as above"}, {"step": "H2* → H2(g)", "times": "23/4", "values": "as above"}, {"step": "Ir* → Ir(s)", "values": "as above"}]}, "by_thermodynamics": {"about": "Each reactant's most favourable overall reaction by itself or with the film, whatever its rate, among the calculated solids and this network's gases, by rev-vdW-DF2's free energy at 300 °C.", "Ir(MeCp)(cod)": {"reaction": "Ir(MeCp)(cod)(g) → Ir(s) + 37/4 C(s) + 19/4 CH4(g)", "electronic energy, and free energy at 200, 300 and 400 °C with each gas at 1 bar, in eV": {"rev-vdW-DF2": [-5.68, -8.34, -8.84, -9.31], "r²SCAN+rVV10": [-5.86, -8.53, -9.02, -9.5], "optB88-vdW": [-5.87, -8.53, -9.03, -9.5], "RPBE": [-5.0, -7.67, -8.16, -8.64]}, "agreement": "The functionals agree on the sign at 300 °C, where they differ by up to 0.87 eV, or 10% of its mean size."}, "NH3": {"reaction": "NH3(g) → 3/2 H2(g) + 1/2 N2(g)", "electronic energy, and free energy at 200, 300 and 400 °C with each gas at 1 bar, in eV": {"rev-vdW-DF2": [0.84, -0.01, -0.12, -0.24], "r²SCAN+rVV10": [0.99, 0.14, 0.03, -0.09], "optB88-vdW": [0.77, -0.08, -0.19], "RPBE": [0.8, -0.05, -0.16, -0.28]}}, "H2": "none"}, "decomposition_in_the_gas": {"method": "Single points in Gaussian bases in our DFT code, on PBE0-D3(BJ) structures, for the single steps that a search with the learned potential OrbMol-v2 found likeliest. Saddles have transition-state theory's rates, and bonds that break without one a ceiling, from rejoining at every collision. The rates are for 10 Pa of the vapour in 100 Pa of N2, and are forward ones alone, so less is lost where the products rejoin. Surfaces, chains and routes of several steps aren't counted, and can be far faster. Against 5 measured rates of silanes' and aluminium alkyls' eliminations at high pressure, the rates were off by a mean factor of 18.1 in ωB97M-V, 19.8 in PBE0-D3(BJ) and 86.0 in r²SCAN-D4. As free-energy barriers, in ωB97M-V, 8 differences between them of over 0.2 eV (0.68 on average) were 29% off, and 100% had the right sign. So ωB97M-V missed our pass mark (tenfold, with differences under 50% off and 85% right in sign). No transition metal's rate was checked, nor the slowing at low pressure. These rates aren't in the simulation.", "Ir(MeCp)(cod)": {"fastest_at_400_°C": "Ir(MeCp)(cod) → Ir(cyclo[CH2CH2CHCHCH2CHCHCH])(MeCp) + H", "doubts": ["A cyclic diene can pass its hydrogens to the metal and on to another ligand, or lose them as H2, in several steps, which the total lacks."], "log10 of a ceiling on the calculated channels' forward rate per second at 200, 300 and 400 °C": {"ωB97M-V": [-23.8, -17.2, -12.4], "PBE0-D3(BJ)": [-21.4, -15.3, -10.9], "r²SCAN-D4": [-20.0, -14.2, -10.0], "ωB97M(2)": [-23.6, -16.8, -12.2]}}, "NH3": {"fastest_at_400_°C": "NH3 → NH2 + H", "log10 of a ceiling on the calculated channels' forward rate per second at 200, 300 and 400 °C": {"ωB97M-V": [-38.2, -29.6, -23.6], "PBE0-D3(BJ)": [-36.8, -28.6, -22.7], "r²SCAN-D4": [-36.3, -28.1, -22.3], "ωB97M(2)": [-38.4, -29.8, -23.8], "CCSD(T)": [-37.9, -29.4, -23.5]}}, "H2": {"fastest_at_400_°C": "H2 → 2 H", "log10 of a ceiling on the calculated channels' forward rate per second at 200, 300 and 400 °C": {"ωB97M-V": [-39.8, -31.6, -25.8], "PBE0-D3(BJ)": [-38.0, -30.1, -24.5], "r²SCAN-D4": [-39.4, -31.3, -25.6], "ωB97M(2)": [-39.8, -31.6, -25.8], "CCSD(T)": [-40.2, -31.9, -26.1]}}}}, "simulated_growth": {"about": "Simulated every 25 °C. Growth is the metal's atoms a nm² in the last cycle, and counts from 0.15. It's unlimited, as in chemical vapour deposition, if it's over 30 or if a dose of the precursor by itself still deposits over a quarter as much after 200 to 1,900 s of it, on the shared steps, which lack any traps or routes that this cycle's add. That deposit may then still be changing, by tenfold or more. What one reactant deposits otherwise is named at about that share, and etching is a net loss of the metal. Such rates assume an endless supply of gas. Self-limited growth needn't be saturated, since the cycle may clear the residues that stop a reactant by itself. A window is where growth is self-limited, the metal's share of the deposit is within 9 at.% of the film's, the precursor doesn't go on depositing with its residues, and no foreign solid is named. One is named only if it's favoured at the end of every dose (in unlimited growth, of the precursor's), among the elements and the incomplete set of compounds, nearly all binary, that were calculated. The face also has to hold over one atom a nm² of each of its foreign elements, even if only in whole ligands, so a solid may be favoured within a window too. Of several, the one that gains most for each of its atoms is named, though another may be more stable. Where the cycles swing, and no solid passes that test in all of them, one that passes it in over half of them is named. Wherever growth passed those tests as self-limited, up to five cycles were also run with the precursor's dose 100 times as long, and likewise with that of any co-reactant with Al or Zn. The precursor's part of a deposit is its metal, and that co-reactant's is all the rest. Unless that part was then under 4.5 atoms a nm², or under 7.5 times the usual growth, whole runs followed with the dose 10 and 100 times as long, and one that swings gives its mean. A rise from one length to the next is steep if each usual dose's length adds over 0.15 atoms a nm², and over a quarter of the usual growth. Growth doesn't count as self-limited where that part passes 45 atoms a nm² (80 for the precursor on a metal, with a co-reactant of Si or B, or with one of Al or Zn where the precursor alone deposits under 0.15) with or after a steep rise, even if it then levels off. Where the hundredfold dose gave under 45, but over 13.5 and over 22.5 times the usual growth, a dose 1,000 times as long was run too, which counts only if its own rise is steep. All those runs start from the clean face, which a longer dose can poison sooner, so a rise can be missed. The amounts are given up to 400 °C, and not for the further runs. All four functionals put every checked deposition from a halide, a carbonyl or RuO4 too far uphill, by about half of its enthalpy's mean size, so a lack of growth, or etching, may be false even where they agree.", "doubt": "The precursor's carbon has no sink in the model's main runs, so any that stays shuts the face, and limits the growth by assumption. A lack of deposition by the precursor alone, or a window's upper end, is therefore no sign that it's stable. In the other limit, if its carbon can also become graphite with no barrier, which may be too easy, the precursor alone first goes on depositing at 400 °C in rev-vdW-DF2. Only bare C atoms and chains become graphite, so any other fragments can jam the face, and delay that by over 100 K. At 400 °C in rev-vdW-DF2; 400 °C in optB88-vdW the cycles don't settle, but swing, and their mean is given. Such swings need the model's uniform layer, and may not be real. Whether rev-vdW-DF2 has a window rests on which adsorbates are assumed to crowd each other.", "rev-vdW-DF2": {"outcomes": {"50 °C": "no growth of Ir", "75 °C": "no growth of Ir, with solid C favoured", "100 to 200 °C": "no growth of Ir", "225 to 350 °C": "no growth of Ir, with solid C favoured", "375 °C": "self-limited growth, with solid C favoured", "400 to 650 °C": "self-limited growth"}, "°C": [100, 150, 200, 250, 300, 350, 400], "Ir in a cycle": [0, 0, 0, 0.012, 0, 0.068, 0.93], "Ir from the precursor alone, with no sink for its carbon": [0, 0, 0, 0.013, 0, 0, 0], "Ir from the precursor alone, if its residues can form solids, and its carbon graphite, with no barrier": [0, 0, 0, 0.013, 0, 0, 0.7], "still_changing_in_the_last_cycle": "300 °C", "where_the_layer_swings_from_cycle_to_cycle_so_that_the_last_ones'_mean_is_given": "400 to 500 °C", "C left in broken ligands by its first dose": [12, 12, 12, 12, 15, 18, 18], "at_350_°C_where_the_cycles_give_no_growth": {"left_on_each_nm2": {"CCHCHCHC*": 3.5, "C*": 0.25, "CCHCHC*": 0.21}, "most_limiting_step": "CH3* + H* → CH4*, in the dose and purge of H2. Its barrier on the bare face is 0.71 eV. Made ten times faster both ways, it raises the growth a few cycles later from 0.068 to 0.63, the most of 39 tried that pile up no residue. Over the last 20 of 200 more cycles the mean growth is 0.65 with that haste, and 0.068 without."}}, "r²SCAN+rVV10": {"outcomes": {"50 to 300 °C": "no growth of Ir", "325 to 650 °C": "self-limited growth"}, "°C": [100, 150, 200, 250, 300, 350, 400], "Ir in a cycle": [0, 0, 0, 0.013, 0, 0.62, 1.2], "Ir from the precursor alone, with no sink for its carbon": [0, 0, 0, 0, 0, 0, 0], "Ir from the precursor alone, if its residues can form solids, and its carbon graphite, with no barrier": [0, 0, 0, 0.005, 0, 0, 0.67], "still_changing_in_the_last_cycle": "275 °C", "earlier_cycles_that_did_grow_where_the_last_doesn't,_if_ten_or_more": {"300 °C": 10}, "where_the_layer_swings_from_cycle_to_cycle_so_that_the_last_ones'_mean_is_given": "575 °C", "C left in broken ligands by its first dose": [12, 12, 12, 12, 13, 18, 18], "at_300_°C_where_the_cycles_give_no_growth": {"left_on_each_nm2": {"CCHCHCHC*": 3.9}, "most_limiting_step": "None was confirmed. Making CHCHC* → CHC* + CH* ten times faster both ways raises the growth a few cycles later from 0.00023 to 0.00039, the most of 4 tried that pile up no residue, but that gain fades. Over the last 20 of 200 more cycles the mean growth is 3.6e-05 with that haste, and 3.7e-05 without. No other step was followed so long."}}, "optB88-vdW": {"outcomes": {"50 to 125 °C": "no growth of Ir, with solid C favoured", "150 to 200 °C": "no growth of Ir", "225 to 300 °C": "no growth of Ir, with solid C favoured", "325 to 375 °C": "self-limited growth, with solid C favoured", "400 to 650 °C": "self-limited growth"}, "°C": [100, 150, 200, 250, 300, 350, 400], "Ir in a cycle": [0, 0, 0.0051, 0.011, 0.056, 0.4, 0.9], "Ir from the precursor alone, with no sink for its carbon": [0, 0, 0, 0.015, 0, 0, 0], "Ir from the precursor alone, if its residues can form solids, and its carbon graphite, with no barrier": [0, 0, 0, 0.017, 0, 0, 0], "where_the_layer_swings_from_cycle_to_cycle_so_that_the_last_ones'_mean_is_given": "400 to 450 °C", "C left in broken ligands by its first dose": [12, 12, 12, 13, 19, 20, 20], "at_300_°C_where_the_cycles_give_no_growth": {"left_on_each_nm2": {"CCHCHCHC*": 3.5, "C*": 0.38}, "most_limiting_step": "CCHCHCHC* → CHCHCHC* + C*, in the dose and purge of NH3. Its barrier on the bare face is 1.67 eV. Made ten times faster both ways, it raises the growth a few cycles later from 0.056 to 0.14, the most of 44 tried that pile up no residue. Over the last 20 of 200 more cycles the mean growth is 0.14 with that haste, and 0.056 without."}}, "RPBE": {"outcomes": {"50 to 650 °C": "no growth of Ir"}, "°C": [100, 150, 200, 250, 300, 350, 400], "Ir in a cycle": [0, 0, 0, 0, 0, 0, 0], "Ir from the precursor alone, with no sink for its carbon": [0, 0, 0, 0, 0, 0, 0], "Ir from the precursor alone, if its residues can form solids, and its carbon graphite, with no barrier": [0, 0, 0, 0, 0, 0, 0], "C left in broken ligands by its first dose": [0, 0, 0, 0, 0, 0, 0], "at_400_°C_where_the_cycles_give_no_growth": {"left_on_each_nm2": {}, "most_limiting_step": "Ir(MeCp)(cod)* → Ir(cyclo[C(CH2)CHCHCHCH])(cod)* + H*, in the dose and purge of Ir(MeCp)(cod). Its barrier on the bare face is 0.61 eV. Made ten times faster both ways, it raises the growth a few cycles later from 2.9e-08 to 2.9e-07, the most of 47 tried that pile up no residue. Over the last 20 of 200 more cycles the mean growth is 2.9e-07 with that haste, and 2.9e-08 without."}}, "rev-vdW-DF2, if every adsorbate crowds every other": {"50 to 175 °C": "no growth of Ir", "200 to 400 °C": "no growth of Ir, with solid C favoured", "425 to 475 °C": "self-limited growth, with solid C favoured", "500 to 650 °C": "self-limited growth"}}, "one_simulated_cycle": {"about": "The mean of the last 30 of the 100 cycles, which swing, of rev-vdW-DF2's simulation at 400 °C, on each nm². Only the largest amounts are given.", "doses": [{"dose": "Ir(MeCp)(cod)", "gases_given_off_less_taken_up": {"H2(g)": 5.0, "Ir(MeCp)(cod)(g)": -0.93, "cyclo[C(CH2)CHCHCHCH](g)": 0.025}, "left_after_its_purge": {"CCHCHC*": 2.6, "CCHCHCHC*": 1.6}}, {"dose": "NH3", "gases_given_off_less_taken_up": {"H2(g)": 46, "NH3(g)": -32, "HCN(g)": 9.2, "N2(g)": 9.2}, "left_after_its_purge": {"N*": 4.4, "CCHCHC*": 1.5, "CCHCHCHC*": 0.64}}, {"dose": "H2", "gases_given_off_less_taken_up": {"H2(g)": -12, "NH3(g)": 4.4, "CH4(g)": 2.9, "C2H4(g)": 0.34}, "left_after_its_purge": {"C*": 1.0, "CCHCHCHC*": 0.7, "CCHCHC*": 0.26}}]}, "simulated_window_up_to_400_°C": {"rev-vdW-DF2": "400 °C", "r²SCAN+rVV10": "325 to 400 °C", "optB88-vdW": "400 °C", "RPBE": "none", "agreement": "The functionals disagree on whether there is one.", "rev-vdW-DF2, if every adsorbate crowds every other": "none", "what the precursor's own deposition leaves of each window if its carbon can also become graphite with no barrier": {"rev-vdW-DF2": "none", "r²SCAN+rVV10": "325 to 375 °C", "optB88-vdW": "400 °C"}, "caveat": "Within rev-vdW-DF2's window, a long dose of the precursor by itself favours solid C. It might go on decomposing on that solid, which the model can't show, so a real window may end far lower.", "solids_within_a_cycle": "At 400 °C, in most or all of the last cycles, rev-vdW-DF2 favours solid C after Ir(MeCp)(cod), by 0.86 eV an atom. The model keeps such atoms on top, for another dose to remove, so a real film may be less pure, or that solid.", "self-limited growth, without the window's other conditions": {"rev-vdW-DF2": "375 to 400 °C", "r²SCAN+rVV10": "325 to 400 °C", "optB88-vdW": "325 to 400 °C", "RPBE": "none"}}}